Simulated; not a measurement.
{"formula": "Cu2ZrTeSeS", "space_group": "C2/m", "property": "relaxed structure and formation energy", "method": {"name": "r²SCAN", "program": "dft", "known_error": "On compounds other than oxides and halides in our tests, it missed measured formation enthalpies by 0.06 eV per atom and volumes by 1.6% on average. Its competing phases and elements may have used any of our builds. Put on one zero, their energies agreed within 0.13 meV per atom in nine of ten, but about one magnetic run in fifty ended in another state."}, "notes": ["A learned potential took the relaxation's first steps, and DFT finished it. No distortion of lower symmetry was looked for, except any that an order of spins or orbitals brings, so the crystal may be unstable against one.", "The values with spin–orbit coupling rest on a further run, with no atom moved. All the others leave it out.", "The hull is built from a list of measured and predicted phases of these elements, in the same method. Most of those were relaxed by a learned potential and then loosely by DFT, which in a few left the potential's cell as it was.", "In our tests the cohesive energies of 22 transition metals missed by 0.4 eV per atom on average, and a compound carries its elements' errors in proportion.", "A label such as Cu1 counts that element's sites, in the structure's order.", "Our list of phases has no other structure of this formula, so none was compared.", "r²SCAN puts Cu's and Ag's filled d levels too high, so such a compound's gap is typically 0.6 to 1.1 eV too narrow, and can close."], "caution": "Some of these results are doubtful; see the notes after them.", "structure": {"cell": {"a": 19.474, "b": 3.951, "c": 7.251, "beta": 99.82}, "sites": [["Cu", "4i", 0.0435, 0, 0.1631], ["Cu", "4i", 0.289, 0, 0.5767], ["Zr", "4i", 0.3622, 0, 0.9545], ["Te", "4i", 0.2511, 0, 0.2196], ["Se", "4i", 0.4162, 0, 0.6553], ["S", "4i", 0.0787, 0, 0.869]], "relaxed_in": "r²SCAN", "before_relaxation": {"source": "a calculated one from the Open Quantum Materials Database", "space_group": "C2/m", "cell": {"a": 19.531, "b": 3.962, "c": 7.146, "beta": 98.83}, "sites": [["Cu", "4i", 0.0428, 0, 0.1642], ["Cu", "4i", 0.2903, 0, 0.5752], ["Zr", "4i", 0.3634, 0, 0.9574], ["Te", "4i", 0.2491, 0, 0.2141], ["Se", "4i", 0.4176, 0, 0.6484], ["S", "4i", 0.0792, 0, 0.8602]]}}, "values": {"formation_energy_eV_per_atom": -0.849, "energy_above_hull_meV_per_atom": 33, "cohesive_energy_eV_per_atom": 4.39, "band_gap_eV": 0.33, "gap_is_direct": false, "least_direct_gap_eV": 0.56, "density_g_per_cm3": 5.52, "volume_Å3_per_atom": 22.91, "magnetic_order": "none", "formation_energy_with_spin_orbit_eV_per_atom": -0.846, "band_gap_with_spin_orbit_eV": 0.29, "least_direct_gap_with_spin_orbit_eV": 0.53, "dimensions_of_bonding": 3, "is_polar": false, "nearest_neighbours_Å": {"Cu–S": 2.35, "Cu–Se": 2.43, "Zr–S": 2.52, "Cu–Te": 2.57}, "neighbours": {"Cu1": "2 S at 2.35 Å, 2 Se at 2.43 Å, 1 Cu at 2.66 Å and 2 Zr at 2.92 Å [CuS₂Se₂ tetrahedron]", "Cu2": "1 Se at 2.45 Å, 3 Te (1 at 2.57 and 2 at 2.66 Å), 2 Cu at 2.62 Å and 1 Zr at 2.86 Å [CuSeTe₃ tetrahedron, angles 96 to 120°]", "Zr": "2 S at 2.52 Å, 1 Se at 2.57 Å, 3 Cu (1 at 2.86 and 2 at 2.92 Å) and 3 Te (2 at 3.07 and 1 at 3.13 Å) [ZrS₂SeTe₃ octahedron, angles 74 to 103°]", "Te": "3 Cu (1 at 2.57 and 2 at 2.66 Å) and 3 Zr (2 at 3.07 and 1 at 3.13 Å)", "Se": "3 Cu (2 at 2.43 and 1 at 2.45 Å) and 1 Zr at 2.57 Å", "S": "2 Cu at 2.35 Å and 2 Zr at 2.52 Å"}, "shortest_distances_of_other_pairs_Å": {"Zr–Zr": 3.95}, "lowest_mixture_of_other_formulas": [{"formula": "Cu7Te4", "space_group": "P-3m1", "share_of_atoms": 0.458, "formation_energy_eV_per_atom": -0.081, "structure_is_from": "OQMD"}, {"formula": "CuZr2S4", "space_group": "Fd-3m", "share_of_atoms": 0.292, "formation_energy_eV_per_atom": -1.546, "structure_is_from": "the Materials Project"}, {"formula": "ZrSe2", "space_group": "P-3m1", "share_of_atoms": 0.25, "formation_energy_eV_per_atom": -1.577, "structure_is_from": "the Materials Project"}], "energy_above_that_mixture_meV_per_atom": 33}, "notes_on_the_results": {"notes": ["With a gap as narrow as this crystal's, r²SCAN can put the wrong valley lowest, as it does in Ge.", "Through its 2 Se and 2 S, Cu1 shares edges with 1 Cu and 2 Zr, and corners with 4 Cu (Cu–Se–Cu 109 to 110°) and 2 Zr. Through its 3 Te and 1 Se, Cu2 shares a face with 1 Zr, edges with 2 Cu, and corners with 4 Cu (Cu–Te/Se–Cu 96 to 110°) and 7 Zr. Through its 3 Te, 1 Se and 2 S, Zr shares a face with 1 Cu, edges with 2 Cu and 4 Zr, and corners with 9 Cu.", "The formation energy is relative to fcc Cu, ω-Zr (lower in r²SCAN than its usual form), trigonal Te, trigonal Se and orthorhombic S₈.", "No moments survive from a start with parallel spins.", "The band gap is indirect, from Γ to the zone-boundary point k = (0, 0, 0.5). The least direct gap lies at a point near k = (0.27, 0, 0.1). Here k is in the reciprocal axes of the conventional cell."]}, "run_times": {"relaxation_and_ground_state": ["The learned potential PET-MAD, first guess at the structure, which DFT may not use (12 atoms): 13 s on 4 vCPUs (AMD EPYC).", "r²SCAN single point, 6 runs (12 atoms): from 15 s (60 k-points, light settings) to 25 s (160 k-points) on 4 vCPUs (AMD EPYC), summing to 2.0 min.", "r²SCAN relaxation (12 atoms, 80 k-points, 6 steps): 14 s on 16 vCPUs (AMD EPYC).", "r²SCAN single point with band energies (12 atoms, 96 k-points, bands at 139 k-points): 22 s on 16 vCPUs (AMD EPYC).", "r²SCAN single point with band energies, 3 runs (12 atoms, 96 k-points): from 20 s (bands at 10 k-points) to 26 s (bands at 30 k-points) on 4 vCPUs (AMD EPYC), summing to 70 s.", "r²SCAN+SOC single point with band energies (12 atoms, 60 k-points, bands at 13 k-points): 21 s on 16 vCPUs (AMD EPYC).", "Together these used 29 vCPU-minutes."]}}